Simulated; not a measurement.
{"formula": "C12H24Br8Fe2N24Zn", "space_group": "P-3", "property": "Bader charges", "method": {"name": "r²SCAN+rVV10, with Bader's analysis of the density", "program": "our DFT code", "known_error": "In our tests on over 100 crystals, our DFT code's and VASP's mean charges of an element differed by 0.01 e in the median, and by about 0.3 e at most, in perchlorates, where our DFT code's match a calculation with all the electrons."}, "notes": ["Sites are numbered by element in the order of the structure's list, and are given only where an element's atoms differ by 0.05 e or more.", "A Bader charge is not an oxidation state: in a salt it's usually smaller, and in an alloy it also counts how the atoms share the space.", "Our own script averages the atoms' charges, and gives any maximum of the density on a bond between two like atoms of a non-metal or metalloid to those atoms.", "The remaining notes are on the crystal's structure and ground state.", "Without a U, the gap in r²SCAN+rVV10 of a compound with moments on an open d shell can be several times too narrow.", "r²SCAN+rVV10 can choose the wrong magnetic order, or give one to a crystal that really has none."], "structure": {"cell": {"a": 12.753, "c": 6.699}, "sites": [["Zn", "1a", 0, 0, 0], ["Fe", "2d", "1/3", "2/3", 0.045], ["C", "6g", 0.0012, 0.3849, 0.4143], ["C", "6g", 0.0295, 0.7949, 0.7864], ["N", "6g", 0.0333, 0.2996, 0.3329], ["N", "6g", 0.0371, 0.1544, 0.1795], ["N", "6g", 0.0785, 0.8582, 0.2809], ["N", "6g", 0.1401, 0.3079, 0.3736], ["H", "6g", 0.0001, 0.3787, 0.5764], ["H", "6g", 0.0688, 0.4753, 0.3654], ["H", "6g", 0.0881, 0.6387, 0.6408], ["H", "6g", 0.1193, 0.8235, 0.8415], ["Br", "2d", "1/3", "2/3", 0.3935], ["Br", "6g", 0.1587, 0.4942, 0.9265]], "relaxed_in": "r²SCAN+rVV10", "starting_structure": "a measured one from the Crystallography Open Database"}, "values": {"mean_charges_e": {"Zn": 1.35, "Fe": 1.36, "C": 0.71, "N": -0.46, "H": 0.12, "Br": -0.54}, "charges_of_unlike_sites_e": {"C1": 0.31, "C2": 1.11, "N1": -0.88, "N2": -0.81, "N3": -0.09, "N4": -0.07, "H1": 0.09, "H2": 0.09, "H3": 0.1, "H4": 0.2}, "mean_basin_volumes_Å3": {"Zn": 9.2, "Fe": 12.4, "C": 8.8, "N": 12.4, "H": 6.1, "Br": 41.6}}, "ground_state": {"method": "r²SCAN+rVV10", "program": "our DFT code", "energy_above_hull_meV_per_atom": 289, "magnetic_order": "antiferromagnetic"}, "notes_on_the_results": {"notes": ["The basins leave out 3% of the cell, where the density is under 0.001 electrons per bohr³.", "The remaining notes are on the crystal's structure and ground state.", "Its volume ends 6% smaller than in the measured structure from which it began. The calculation leaves out thermal and zero-point expansion."]}, "run_times": {"this_property": ["Our DFT code, r²SCAN+rVV10 single point with Bader charges (71 atoms, 45 k-points, spin-polarised): 3.8 min on 16 vCPUs (Intel Xeon)."]}}